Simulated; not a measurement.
{"material": "amorphous La₄₃Zr₃₈Hf₁₉ oxide", "family": "amorphous high-κ oxides", "design": {"base": "La", "second": "Zr", "second_percent": 38, "third": "Hf", "third_percent": 19, "fourth": null, "fourth_percent": 0, "nitrogen": 0}, "nominal_atomic_percent": {"Hf": 6.82, "La": 15.44, "O": 64.09, "Zr": 13.64}, "method": "One cell of this glass, which learned potentials quenched from the melt and DFT then relaxed. One cell's values scatter about the glass's. Springs kept the hot anions from pairing. So fast a quench leaves more disorder than a real glass has, and the composition may really crystallise or unmix. VASP then calculated the cells in r²SCAN+rVV10 at one k-point, without spin. A cell counts as relaxed if no force is over 0.15 eV/Å. A learned potential proposes how the ions follow a strain or a field, and directions in which it slides are pinned. That can leave one cell's modulus a fifth too high. The moduli are Voigt's averages, an upper bound. Neighbours are counted within 1.32 times the cation's usual distance to its three nearest anions, and their means are over the cations. The mean bond length averages each kind of bond's median. The formation energy is from the elements' crystals and molecules, whose runs had their own cutoff and k-meshes, with no correction. The electrons' responses are plain r²SCAN's. The spectrum is of independent electrons on a finer mesh, with the empty bands raised by HSE06's shift. Tauc's line is fitted where α is 30,000 to 200,000 per cm, and no gap is given where it ends well below the cells' lowest transitions. The index is at 633 nm, from ε∞ in a finite field, with that spectrum's dispersion.", "check_against_measurements": {"summary": "Against measurements on dense films and bulk glasses of oxides and oxynitrides, this method's mean error, and its root-mean-square error in a change, were: density 1% low and 5% (45 cases); Young's modulus 18% low and 21% (29 cases); index 1% high and 3% (34 cases); dielectric constant κ 3% low and 37% (76 cases); Tauc gap 13% low and 23% (31 cases, and 1 with no value). Over amorphous materials of all sorts, they were 1% high and 2% for 50 bond lengths, and 1% high and 13% for 53 coordination numbers. No formation energy or thermal conductivity was compared.", "properties": {"density": {"bar": "met", "least_change_taken_as_resolved": "12%"}, "Young's modulus": {"bar": "missed, with an error in a change of 21% (23% among films), against a bar of 11% and 64% for predicting no change", "least_change_taken_as_resolved": "26%"}, "refractive index": {"bar": "missed, with an error in a change of 4.1% among films, against a bar of 3.5% and 19% for predicting no change", "least_change_taken_as_resolved": "7%"}, "dielectric constant κ": {"bar": "missed, with an error in a change of 37% (45% among films), against a bar of 15% and 90% for predicting no change", "least_change_taken_as_resolved": "57%"}, "Tauc gap": {"bar": "missed, with an error in a change of 23%, against a bar of 9% and 39% for predicting no change", "least_change_taken_as_resolved": "26%"}, "mean bond length": {"bar": "missed, with an error in a change of 2.7% among films, against a bar of 2% and 22% for predicting no change", "least_change_taken_as_resolved": "4%"}, "mean coordination number": {"bar": "missed, with an error in a change of 13% (15% among films), against a bar of 10% and 69% for predicting no change", "least_change_taken_as_resolved": "17%"}}}, "known_limit": "In the comparison with measurements, five of nine films with much La or Zr had a calculated κ of 1.6 to 1.8 times the measured one, though two of LaLuO₃ had a third too little. So a rise in κ that comes from adding either may not be real.", "atoms_in_the_cell": {"Hf": 7, "La": 16, "O": 66, "Zr": 14}, "density_g_per_cm3": 6.432, "youngs_modulus_gpa": 105.52, "mean_coordination": 6.405, "mean_bond_length_angstrom": 2.281, "formation_energy_ev_per_atom": -3.722, "static_dielectric_constant": 22.545, "refractive_index": 2.093, "tauc_gap_ev": 5.342, "bulk_modulus_gpa": 109.412, "shear_modulus_gpa": 39.395, "electronic_dielectric_constant": 4.246, "hse06_gap_between_levels_at_gamma_ev": 5.175, "failures": [], "structure_from_the_learned_potential": {"cubic_cell_side_angstrom": 11.469, "positions_angstrom": {"Hf": [[2.923, 5.467, 3.501], [5.16, 2.602, 8.368], [0.143, 1.438, 7.291], [5.814, 1.745, 4.954], [1.352, 9.954, 9.079], [5.186, 6.832, 0.866], [3.258, 8.902, 11.33]], "La": [[6.465, 10.898, 10.687], [10.74, 4.655, 4.042], [5.294, 5.529, 6.065], [8.396, 3.759, 7.284], [9.004, 7.644, 1.724], [1.97, 1.428, 10.275], [10.166, 7.349, 9.369], [7.655, 4.787, 10.906], [3.831, 11.215, 2.319], [4.779, 2.923, 0.712], [3.278, 11.235, 6.168], [3.212, 5.334, 9.6], [8.428, 1.688, 1.766], [0.903, 6.859, 0.865], [11.0, 10.365, 1.149], [6.388, 7.634, 8.7]], "O": [[8.348, 10.994, 6.122], [4.648, 8.715, 1.764], [6.651, 9.811, 8.557], [4.188, 1.215, 3.947], [3.021, 10.644, 10.359], [6.556, 3.8, 4.652], [6.701, 3.757, 8.972], [10.295, 4.821, 8.83], [3.416, 9.63, 4.237], [0.065, 2.257, 0.444], [1.21, 10.968, 3.194], [3.219, 6.8, 0.217], [2.69, 9.352, 7.562], [11.275, 9.098, 8.139], [8.037, 6.94, 10.109], [3.624, 6.96, 5.188], [6.773, 2.109, 6.861], [11.253, 8.253, 2.585], [1.708, 0.365, 8.126], [10.179, 0.147, 8.015], [9.251, 8.924, 4.913], [1.407, 3.328, 7.759], [3.874, 2.918, 9.965], [5.649, 0.715, 0.907], [0.998, 5.11, 2.537], [5.279, 5.272, 11.029], [1.317, 6.293, 8.001], [8.85, 8.214, 7.431], [10.041, 5.707, 6.136], [4.184, 1.926, 6.585], [1.363, 4.872, 5.422], [4.866, 6.221, 2.882], [9.097, 2.764, 10.866], [6.246, 9.694, 3.736], [5.327, 0.696, 8.894], [1.715, 8.268, 10.156], [2.379, 7.3, 2.883], [6.486, 7.359, 5.039], [9.893, 0.368, 3.224], [8.742, 6.166, 3.749], [7.442, 5.841, 7.028], [10.555, 2.986, 6.349], [3.84, 4.168, 4.765], [0.157, 11.094, 10.4], [7.911, 0.692, 9.228], [7.116, 6.256, 1.443], [10.174, 5.455, 0.165], [3.3, 4.135, 2.02], [7.2, 0.947, 3.747], [1.565, 1.609, 5.65], [1.371, 4.398, 11.162], [4.175, 6.874, 7.935], [8.585, 9.753, 2.19], [11.311, 11.241, 5.82], [11.213, 2.186, 9.233], [4.0, 4.204, 7.589], [10.497, 8.335, 11.458], [6.886, 3.544, 1.472], [0.468, 2.635, 3.274], [9.04, 11.465, 0.154], [2.73, 1.653, 1.092], [1.994, 9.423, 1.296], [5.607, 11.364, 5.949], [8.973, 3.605, 3.024], [5.297, 8.363, 10.803], [1.047, 8.241, 5.478]], "Zr": [[0.139, 0.828, 4.112], [0.152, 4.848, 7.191], [7.34, 4.759, 3.058], [2.708, 3.261, 6.141], [4.891, 8.221, 3.803], [1.457, 3.216, 1.611], [2.443, 7.541, 6.801], [6.909, 0.015, 7.49], [10.874, 3.832, 10.65], [1.429, 8.846, 3.636], [9.994, 9.894, 6.702], [9.762, 0.851, 9.957], [8.461, 7.126, 5.675], [8.024, 10.476, 3.986]]}}, "structure_relaxed_by_dft": {"cubic_cell_side_angstrom": 11.444, "positions_angstrom": {"Hf": [[2.889, 5.453, 3.532], [5.152, 2.585, 8.347], [0.15, 1.427, 7.264], [5.793, 1.753, 4.954], [1.369, 9.932, 9.072], [5.17, 6.812, 0.88], [3.262, 8.878, 11.32]], "La": [[6.475, 10.876, 10.664], [10.693, 4.63, 4.021], [5.286, 5.52, 6.059], [8.375, 3.736, 7.253], [8.995, 7.599, 1.68], [1.964, 1.432, 10.25], [10.164, 7.332, 9.341], [7.642, 4.778, 10.875], [3.859, 11.199, 2.317], [4.747, 2.93, 0.7], [3.256, 11.197, 6.144], [3.2, 5.323, 9.581], [8.34, 1.658, 1.757], [0.913, 6.86, 0.87], [10.957, 10.354, 1.14], [6.38, 7.612, 8.695]], "O": [[8.343, 10.97, 6.095], [4.62, 8.698, 1.755], [6.658, 9.787, 8.546], [4.171, 1.231, 3.936], [3.012, 10.623, 10.367], [6.563, 3.794, 4.678], [6.688, 3.742, 8.957], [10.268, 4.81, 8.805], [3.402, 9.623, 4.228], [0.067, 2.235, 0.438], [1.194, 10.957, 3.17], [3.213, 6.772, 0.23], [2.7, 9.336, 7.559], [11.275, 9.076, 8.123], [8.031, 6.948, 10.124], [3.608, 6.938, 5.189], [6.748, 2.1, 6.849], [11.217, 8.217, 2.588], [1.705, 0.356, 8.106], [10.159, 0.133, 7.994], [9.234, 8.897, 4.899], [1.399, 3.303, 7.727], [3.86, 2.917, 9.936], [5.69, 0.747, 0.914], [0.988, 5.105, 2.538], [5.269, 5.281, 10.982], [1.291, 6.28, 7.994], [8.843, 8.198, 7.422], [10.029, 5.7, 6.109], [4.179, 1.909, 6.574], [1.39, 4.886, 5.404], [4.869, 6.206, 2.895], [9.075, 2.77, 10.855], [6.205, 9.69, 3.704], [5.322, 0.687, 8.89], [1.73, 8.228, 10.134], [2.393, 7.289, 2.903], [6.473, 7.363, 5.046], [9.844, 0.347, 3.2], [8.717, 6.144, 3.737], [7.437, 5.835, 7.029], [10.533, 2.977, 6.307], [3.862, 4.137, 4.744], [0.152, 11.079, 10.372], [7.902, 0.718, 9.184], [7.095, 6.233, 1.439], [10.167, 5.461, 0.162], [3.286, 4.128, 2.038], [7.172, 0.942, 3.756], [1.569, 1.595, 5.622], [1.372, 4.375, 11.123], [4.161, 6.861, 7.932], [8.541, 9.709, 2.158], [11.302, 11.219, 5.806], [11.183, 2.194, 9.198], [3.991, 4.187, 7.559], [10.488, 8.343, 11.414], [6.831, 3.544, 1.472], [0.465, 2.633, 3.274], [8.98, 11.435, 0.132], [2.725, 1.645, 1.087], [1.969, 9.365, 1.307], [5.588, 11.327, 5.936], [8.934, 3.592, 2.987], [5.297, 8.348, 10.795], [1.046, 8.264, 5.474]], "Zr": [[0.112, 0.83, 4.099], [0.154, 4.828, 7.163], [7.309, 4.754, 3.053], [2.713, 3.246, 6.113], [4.87, 8.207, 3.806], [1.449, 3.208, 1.615], [2.428, 7.526, 6.803], [6.908, 0.001, 7.464], [10.847, 3.824, 10.625], [1.41, 8.847, 3.612], [9.995, 9.857, 6.684], [9.746, 0.853, 9.928], [8.451, 7.109, 5.667], [8.008, 10.442, 3.967]]}}, "run_times": ["melt and quench on the learned potential PET-MAD-S 1.6 (with VASP's single points, to correct its pressure), 6 runs (103 atoms): 6,460 to 9,721 s each on 4 vCPUs (AMD EPYC).", "r²SCAN+rVV10 relaxation in VASP, 6 runs (103 atoms): 462 to 1,492 s each on 16 vCPUs (AMD EPYC, Intel Xeon).", "r²SCAN response to a field in VASP, 4 runs (103 atoms): 4,055 to 5,670 s each on 16 vCPUs (AMD EPYC, Intel Xeon).", "r²SCAN+rVV10 force constants in VASP, 4 runs (103 atoms): 994 to 3,638 s each on 16 vCPUs (AMD EPYC, Intel Xeon).", "r²SCAN+rVV10 elastic constants in VASP, 6 runs (103 atoms): 1,569 to 6,300 s each on 16 vCPUs (AMD EPYC, Intel Xeon).", "HSE06 levels in VASP, 4 runs (103 atoms): 456 to 866 s each on 16 vCPUs (AMD EPYC, Intel Xeon).", "r²SCAN optical spectrum in VASP, 4 runs (103 atoms): 1,088 to 2,100 s each on 16 vCPUs (AMD EPYC).", "a step, with no result: 3,537 s on 16 vCPUs (Intel Xeon)."]}